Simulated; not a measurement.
{"formula": "ZnPo", "space_group": "F-43m", "property": "orbital make-up of the electronic states", "method": {"name": "r²SCAN+rVV10, with Löwdin's projections of the states", "program": "our DFT code", "known_error": "In our tests on 61 crystals, our DFT code and VASP agreed within 0.05 eV on a centre and 1 point on a share nine times in ten, but another choice of orbitals often changes a share by 10 to 60% of itself, and typically moves a centre by 0.1 eV, or by 0.3 for an early metal's d and 0.7 for a metal's p."}, "notes": ["Our DFT code projects the states on free atoms' orbitals, made orthogonal by Löwdin's method, and our own script averages over energy, so counts and shares are approximate.", "A shell's centre is the mean energy of the middle 80% of its filled states, over all its element's atoms, and its marks are the means around their 10% and 90% points. Its count includes its share of the bonds, so a formally empty shell has one too.", "In our tests against measurement (in arXiv:1505.05245 and arXiv:2007.11150), r²SCAN put the d states of Zn and Cd 1.6 to 3.2 eV too high.", "Energies are from the valence-band top, and states are counted down to −17 eV. A shell may have gaps between its marks, so its centre is a mean and needn't be a level. Weight in a distant band can pull a mark far out, and the centre too.", "The shares of the highest filled and the lowest empty state are means over any states that are degenerate with them. Those within 0.3 eV can differ, since a flatter band nearby can outweigh that state.", "These states are calculated without spin–orbit coupling, which would split Po 6p, and could mix or swap the make-up of the band edges.", "The remaining notes are on the crystal's structure and ground state.", "Nearly all the compounds of Po from which the hull is built are copies of like elements' compounds, so a missing competing phase is likelier than usual.", "Without spin–orbit coupling, the gap in r²SCAN+rVV10 of a compound of Pb, Bi or Po can be far wider than the real one, as it is in PbTe and Bi₂Te₃.", "With spin–orbit coupling a gap in r²SCAN+rVV10 is usually too narrow, so it needn't be nearer the real one than the gap without."], "caution": "Some of these results are doubtful; see the notes after them.", "values": {"filled_shells": {"Zn 3d": {"electrons_per_atom": 10.0, "centre_eV": -7.12, "lower_mark_eV": -7.2, "upper_mark_eV": -7.0}, "Po 6p": {"electrons_per_atom": 5.0, "centre_eV": -2.45, "lower_mark_eV": -5.1, "upper_mark_eV": -0.9}}, "shares_within_0.3_eV_of_the_valence_band_top_percent": {"Po 6p": 92, "Zn 3d": 3, "the rest": 4}, "shares_within_0.3_eV_of_the_conduction_band_bottom_percent": {"Po 6p": 10, "the rest": 90}, "shares_of_the_highest_filled_state_percent": {"Po 6p": 94, "Zn 3d": 4, "the rest": 3}, "shares_of_the_lowest_empty_state_percent": {"the rest": 100}}, "structure": {"cell": {"a": 6.288}, "sites": [["Zn", "4a", 0, 0, 0], ["Po", "4c", 0.25, 0.25, 0.25]], "relaxed_in": "r²SCAN+rVV10", "starting_structure": "a measured one from the Crystallography Open Database"}, "ground_state": {"method": "r²SCAN+rVV10", "program": "our DFT code", "energy_above_hull_meV_per_atom": 0, "magnetic_order": "none"}, "notes_on_the_results": {"notes": ["At the conduction-band bottom the band is so light that few k-points lie near it, so the shares within 0.3 eV of it may be off by 10 points.", "The rest of the states lies in shells that aren't named, such as most elements' outer s, or in no orbital, as between the atoms. At the conduction-band bottom it is so large that the named shells are a poor description. Most metals' empty p shells aren't projected on, so their neighbours' counts and shares take in part of that weight."]}, "run_times": {"this_property": ["Our DFT code, r²SCAN+rVV10 single point with density of states (2 atoms, 8×8×8 k-mesh, 15×15×15 k-mesh for the density of states): 9 s on 4 vCPUs (AMD EPYC)."]}}